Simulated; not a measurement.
{"formula": "C13H13ClN4O6", "space_group": "P-1", "property": "Bader charges", "method": {"name": "r²SCAN+rVV10, with Bader's analysis of the density", "program": "our DFT code", "known_error": "In our tests on over 100 crystals, our DFT code's and VASP's mean charges of an element differed by 0.01 e in the median, and by about 0.3 e at most, in perchlorates, where our DFT code's match a calculation with all the electrons."}, "notes": ["Sites are numbered by element in the order of the structure's list, and are given only where an element's atoms differ by 0.05 e or more.", "A Bader charge is not an oxidation state: in a salt it's usually smaller, and in an alloy it also counts how the atoms share the space.", "Our own script averages the atoms' charges, and gives any maximum of the density on a bond between two like atoms of a non-metal or metalloid to those atoms.", "The remaining notes are on the crystal's structure and ground state.", "In a crystal of molecules, the gap in r²SCAN+rVV10 was typically 35 to 45% narrower than by G₀W₀ in our tests."], "caution": "The crystal's structure or ground state is in some doubt; see the notes after the results.", "structure": {"cell": {"a": 8.291, "b": 8.517, "c": 10.468, "alpha": 76.2, "beta": 89.94, "gamma": 92.05}, "sites": [["C", "2i", 0.0302, 0.291, 0.133], ["C", "2i", 0.0287, 0.6679, 0.5559], ["C", "2i", 0.1226, 0.8532, 0.6814], ["C", "2i", 0.1619, 0.0721, 0.2674], ["C", "2i", 0.1709, 0.1193, 0.7474], ["C", "2i", 0.2036, 0.0186, 0.6643], ["C", "2i", 0.213, 0.7176, 0.7728], ["C", "2i", 0.2495, 0.2704, 0.7273], ["C", "2i", 0.2848, 0.2452, 0.0778], ["C", "2i", 0.2936, 0.111, 0.1844], ["C", "2i", 0.3183, 0.0681, 0.5637], ["C", "2i", 0.3607, 0.321, 0.6253], ["C", "2i", 0.3956, 0.2193, 0.5437], ["H", "2i", 0.0067, 0.6727, 0.4529], ["H", "2i", 0.0842, 0.3607, 0.3883], ["H", "2i", 0.118, 0.5775, 0.5936], ["H", "2i", 0.083, 0.0841, 0.8267], ["H", "2i", 0.1392, 0.532, 0.9423], ["H", "2i", 0.1532, 0.9726, 0.3537], ["H", "2i", 0.2218, 0.3486, 0.7914], ["H", "2i", 0.347, -0.0127, 0.5018], ["H", "2i", 0.3863, 0.2825, 0.0106], ["H", "2i", 0.3997, 0.0392, 0.2017], ["H", "2i", 0.4215, 0.439, 0.6101], ["H", "2i", 0.4852, 0.4652, 0.184], ["H", "2i", 0.4829, 0.2572, 0.4641], ["O", "2i", 0.0929, 0.6501, 0.162], ["O", "2i", 0.0914, 0.8271, 0.5581], ["O", "2i", 0.2623, 0.7365, 0.3157], ["O", "2i", 0.3106, 0.4913, 0.256], ["O", "2i", 0.3622, 0.7421, 0.102], ["O", "2i", 0.4087, 0.5573, 0.8493], ["N", "2i", 0.0319, 0.1629, 0.2393], ["N", "2i", 0.1129, 0.6393, 0.8754], ["N", "2i", 0.1548, 0.3351, 0.0518], ["N", "2i", 0.3581, 0.686, 0.7517], ["Cl", "2i", 0.2568, 0.6578, 0.2081]], "relaxed_in": "r²SCAN+rVV10", "starting_structure": "a measured one from the Crystallography Open Database"}, "values": {"mean_charges_e": {"C": 0.39, "H": 0.17, "O": -1.02, "N": -1.14, "Cl": 3.3}, "charges_of_unlike_sites_e": {"C1": 1.71, "C2": 0.4, "C3": 0.89, "C4": 0.46, "C5": -0.04, "C6": -0.04, "C7": 1.19, "C8": -0.02, "C9": 0.58, "C10": 0.07, "C11": -0.03, "C12": -0.02, "C13": -0.02, "H1": 0.08, "H2": 0.06, "H3": 0.05, "H4": 0.05, "H5": 0.56, "H6": 0.21, "H7": 0.08, "H8": 0.07, "H9": 0.16, "H10": 0.14, "H11": 0.07, "H12": 0.64, "H13": 0.09, "O1": -1.06, "O2": -1.11, "O3": -1.06, "O4": -1.03, "O5": -1.06, "O6": -0.78, "N1": -1.31, "N2": -1.34, "N3": -1.28, "N4": -0.65}, "mean_basin_volumes_Å3": {"C": 9.4, "H": 5.3, "O": 15.8, "N": 13.1, "Cl": 5.5}}, "ground_state": {"method": "r²SCAN+rVV10", "program": "our DFT code", "energy_above_hull_meV_per_atom": 518, "magnetic_order": "none"}, "notes_on_the_results": {"notes": ["The basins leave out 4% of the cell, where the density is under 0.001 electrons per bohr³.", "The remaining notes are on the crystal's structure and ground state.", "The crystal's relaxation moved far from the starting structure.", "Its volume ends 6% smaller and its cell's c ends 10% shorter than in the measured structure from which it began. The calculation leaves out thermal and zero-point expansion."]}, "run_times": {"this_property": ["Our DFT code, r²SCAN+rVV10 single point with Bader charges (74 atoms, 72 k-points): 30 s on 16 vCPUs (AMD EPYC)."]}}